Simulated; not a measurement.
{"material": "amorphous SiO₂/largely crystalline HfO₂ with an oxide layer of 75% Ta and 25% Pm", "family": "dipole layers between amorphous silica and largely crystalline hafnia", "design": {"dopant": "Pm", "codopant": "Ta", "share": 75}, "added_cations_1e14_per_cm2": {"Pm": 1.81, "Ta": 5.44}, "method": "Learned potentials made this structure. NEP89 quenched the two films, and PET-MAD relaxed them, and then, with every mass set to 25 u, melted the middle of the stack at 5000 K, held it at 3200 K for 4.5 ps, cooled it to 1400 K in 9 ps and then to 100 K, and relaxed it. r²SCAN in our DFT code at 500 eV (PAW, Γ point, dipole correction) then relaxed it for up to 12 steps, towards 0.12 eV/Å. Atoms tagged 0 stayed where the potentials put them, and those tagged 2 moved as one body. The undoped stacks' and crystalline oxides' values were calculated beforehand in our DFT code, with the same PAW files. A threshold shift is the vacuum step of a blank, which is the same stack with a layer of HfO₂, less this stack's. The learned potential is poor for open 4f shells, so it melted La in place of Pm, and only the DFT relaxation tells the two apart. There Pm is trivalent, with its 4f electrons held in the core, so their levels are left out of the gap.", "check_against_measurements": "This method missed its check: for six elements, differences between mean shifts were 0.32 V off, where 0.25 was allowed and predicting no change gives 0.44. That supports a large change's direction, and not its size. The other quantities are unchecked. No measured shift was compared for Pm.", "limits": "There is no silicon channel, gate metal or fixed charge, and the layer was put at the interface by hand. The potentials have no explicit long-range electrostatics. PET-MAD's energies favour large dipoles more than r²SCAN's do, so it probably exaggerates differences between layers. The slab's free faces can set its gap. The melt's height is fixed by an assumed volume for each oxide, which the added thickness mostly repeats.", "note": "This is one small glass. Its step scatters from glass to glass by 0.6 to 1.2 V, depending on the layer, so only the mean of many is a prediction. A state's shares are as our DFT code divides it among the atoms, and another division would give other shares.", "caution": "Some of these results are doubtful; see the notes after them.", "zero_of_the_shifts": "The blank only adds HfO₂ to HfO₂, which should shift nothing, yet its vacuum step lies 0.26 ± 0.05 V from that of the stack with no layer, for an unknown cause. So the zero of these shifts is unsure by about that much, and those from the blank were mostly more negative than the measured ones. This layer's mean shift is negative from the blank and positive from the stack with no layer, so the calculation doesn't show which way it moves a threshold.", "threshold_shift_of_all_cells_V": {"mean": -0.23, "standard_error": 0.068, "cells": 128, "mean_from_the_stack_with_no_layer": 0.035}, "r2SCAN": {"vacuum_step_hafnia_less_silica_eV": -1.929, "slab_gap_eV": 3.316, "highest_filled_state_shares": {"O": 0.93, "Si": 0.0, "Hf": 0.02, "Ta": 0.03, "Pm": 0.02}, "lowest_empty_state_shares": {"O": 0.38, "Si": 0.01, "Hf": 0.12, "Ta": 0.49, "Pm": 0.01}, "threshold_shift_V": 1.181, "largest_force_left_eV_per_angstrom": 0.07, "dopants": {"Pm": {"effective_coordination_number": 4.4, "oxygen_bond_angstrom": 2.324, "share_of_its_oxygens_on_Si": 0.2, "share_of_its_oxygens_on_Hf": 0.6}, "Ta": {"effective_coordination_number": 4.95, "oxygen_bond_angstrom": 1.934, "share_of_its_oxygens_on_Si": 0.26, "share_of_its_oxygens_on_Hf": 0.63}}, "Si_O_Si_bridges": 42, "oxygens_on_one_Si": 12, "O_O_bonds": 0}, "structure_from_the_learned_potentials": {"cell_angstrom": [10.5, 10.5, 30.0], "elements": "O Si Si O Si Si O O O O O O O O Si Si O Si O O Si O Si O O O O O O O O O Si Si Si Si O Si O O O O O O O O O Si Si Si O O Si O Si Si Si O O Si O Si O O O O O O O O Si O O O O Hf O Hf Hf O O Hf O O Hf O O O O O O O O O Hf O O O O Hf Hf O Hf Hf Hf O O Hf O Hf O O Hf Hf Hf O Hf O Hf Hf O Hf O O O O O O O O O O O O Hf O O Hf O O Hf Hf O O O O Ta O O Ta O O Ta Pm O O O Ta O Ta O O O O O Pm Ta O O O", "tags": "00111101010010011110101010000111100000111001111110000100010111100000100121211221211121122222111212121221122221222221121211111112212111122221121211111111111111111111111111", "positions_angstrom": [[3.792, 8.636, 7.843], [7.759, 6.128, 6.11], [9.739, 1.214, 9.68], [6.024, 7.172, 14.951], [10.378, 8.819, 9.057], [1.535, 10.206, 10.988], [2.529, 9.743, 5.914], [3.828, 5.157, 9.967], [0.84, 8.974, 7.717], [9.607, 7.406, 9.113], [9.82, 1.981, 8.245], [0.315, 0.647, 6.225], [1.681, 9.698, 12.525], [5.934, 2.507, 5.819], [5.158, 8.145, 8.584], [6.779, 8.423, 14.158], [10.095, 4.165, 12.04], [3.15, 1.266, 9.249], [0.987, 8.065, 14.728], [5.305, 6.587, 8.202], [0.676, 4.61, 15.851], [7.894, 6.068, 7.721], [5.922, 4.539, 12.282], [7.062, 10.428, 5.774], [8.884, 2.288, 10.56], [6.581, 5.103, 5.661], [7.075, 1.338, 7.971], [5.059, 8.904, 5.536], [7.426, 7.683, 5.701], [5.272, 8.261, 10.177], [3.589, 7.576, 11.985], [6.436, 0.583, 10.568], [8.799, 3.823, 11.122], [0.003, 4.905, 6.248], [1.467, 10.311, 6.998], [2.9, 5.617, 6.043], [6.392, 8.9, 7.841], [5.436, 4.038, 6.127], [4.852, 3.525, 11.548], [5.787, 6.083, 11.731], [0.557, 0.966, 10.644], [0.161, 3.307, 6.095], [8.515, 2.015, 5.922], [7.418, 4.027, 11.911], [0.956, 3.573, 17.093], [0.932, 8.864, 10.294], [2.883, 2.722, 9.873], [0.951, 4.719, 12.73], [6.077, 1.026, 9.173], [7.073, 1.446, 6.353], [10.377, 5.223, 7.847], [4.625, 1.343, 8.551], [3.629, 8.592, 6.207], [8.802, 4.926, 9.925], [6.535, 8.962, 6.202], [9.963, 1.967, 6.625], [4.356, 5.309, 8.466], [2.26, 4.152, 11.954], [9.2, 5.596, 5.527], [3.427, 3.869, 10.882], [2.994, 0.138, 10.412], [5.194, 7.597, 11.677], [9.394, 10.138, 9.25], [1.372, 5.433, 5.575], [4.016, 4.548, 5.456], [2.956, 5.472, 7.668], [5.168, 4.098, 7.742], [2.117, 0.875, 8.072], [0.918, 4.223, 14.276], [3.246, 7.139, 5.635], [9.157, 5.873, 8.7], [8.34, 8.086, 13.99], [4.249, 7.436, 24.544], [2.053, 5.644, 16.004], [0.751, 10.25, 24.5], [5.992, 10.482, 20.449], [4.317, 9.162, 20.889], [0.751, 3.63, 23.01], [4.251, 8.882, 23.022], [10.22, 6.048, 16.124], [6.003, 5.045, 22.528], [2.487, 5.322, 20.415], [2.448, 6.692, 18.863], [5.959, 8.537, 12.749], [4.25, 3.629, 23.012], [9.604, 0.69, 15.403], [9.415, 9.211, 18.895], [6.003, 10.295, 22.538], [0.75, 4.995, 24.485], [7.748, 10.249, 24.499], [7.753, 4.996, 24.485], [2.501, 5.044, 22.529], [7.351, 2.088, 17.021], [5.929, 1.283, 18.893], [2.524, 0.12, 20.436], [7.748, 2.192, 24.54], [0.616, 3.903, 20.571], [7.748, 7.436, 24.543], [4.612, 5.077, 16.267], [6.0, 6.291, 24.115], [7.737, 7.95, 19.184], [4.249, 2.19, 24.543], [0.751, 8.883, 23.025], [7.647, 2.532, 19.125], [5.63, 3.352, 15.448], [2.501, 2.515, 22.727], [9.501, 7.769, 22.733], [7.75, 8.882, 23.024], [9.499, 10.295, 22.543], [5.961, 5.241, 20.434], [6.0, 7.768, 22.732], [2.5, 10.296, 22.54], [9.5, 6.29, 24.115], [9.499, 1.048, 24.124], [2.5, 6.291, 24.115], [0.703, 9.187, 20.863], [9.464, 5.27, 20.414], [0.75, 2.192, 24.539], [9.562, 0.149, 20.378], [6.0, 1.044, 24.122], [7.768, 1.143, 20.607], [0.777, 7.945, 19.227], [4.523, 2.611, 17.27], [4.244, 1.233, 20.623], [0.81, 1.2, 20.549], [2.722, 3.904, 19.03], [7.801, 3.875, 20.865], [9.5, 2.516, 22.729], [4.254, 10.248, 24.496], [5.998, 9.111, 18.866], [4.252, 4.995, 24.485], [4.249, 6.436, 20.654], [0.696, 6.433, 20.672], [6.711, 9.649, 15.238], [4.173, 7.886, 19.224], [9.501, 5.044, 22.527], [5.999, 2.516, 22.728], [7.749, 3.631, 23.01], [2.501, 7.77, 22.732], [4.298, 3.909, 20.9], [0.96, 2.654, 18.89], [2.5, 1.046, 24.122], [7.703, 6.439, 20.533], [0.75, 7.436, 24.544], [9.562, 1.694, 18.83], [1.001, 8.299, 17.195], [5.699, 6.447, 16.619], [1.115, 6.353, 12.648], [2.563, 9.193, 19.049], [2.308, 7.438, 16.134], [9.438, 3.92, 15.877], [9.549, 6.632, 18.758], [2.101, 7.922, 13.108], [9.474, 8.908, 15.699], [4.125, 7.784, 17.039], [7.71, 9.14, 20.873], [3.352, 7.932, 14.55], [4.267, 2.655, 19.106], [7.791, 7.273, 17.093], [8.746, 5.526, 17.141], [5.874, 6.565, 18.683], [5.961, 3.82, 19.03], [7.376, 2.585, 14.413], [2.594, 1.432, 18.747], [4.896, 1.63, 14.974], [5.235, 0.277, 16.566], [8.615, 2.217, 15.648], [7.07, 4.909, 16.465], [5.546, 4.463, 13.828], [8.895, 4.261, 18.596]]}, "structure_after_r2SCAN": {"cell_angstrom": [10.5, 10.5, 30.0], "elements": "O Si Si O Si Si O O O O O O O O Si Si O Si O O Si O Si O O O O O O O O O Si Si Si Si O Si O O O O O O O O O Si Si Si O O Si O Si Si Si O O Si O Si O O O O O O O O Si O O O O Hf O Hf Hf O O Hf O O Hf O O O O O O O O O Hf O O O O Hf Hf O Hf Hf Hf O O Hf O Hf O O Hf Hf Hf O Hf O Hf Hf O Hf O O O O O O O O O O O O Hf O O Hf O O Hf Hf O O O O Ta O O Ta O O Ta Pm O O O Ta O Ta O O O O O Pm Ta O O O", "tags": "00111101010010011110101010000111100000111001111110000100010111100000100121211221211121122222111212121221122221222221121211111112212111122221121211111111111111111111111111", "positions_angstrom": [[3.792, 8.636, 7.843], [7.759, 6.128, 6.11], [9.759, 1.199, 9.676], [6.048, 7.106, 14.881], [10.392, 8.808, 9.061], [1.563, 10.19, 10.985], [2.529, 9.743, 5.914], [3.818, 5.166, 9.966], [0.84, 8.974, 7.717], [9.614, 7.399, 9.121], [9.82, 1.981, 8.245], [0.315, 0.647, 6.225], [1.721, 9.691, 12.522], [5.934, 2.507, 5.819], [5.158, 8.145, 8.584], [6.839, 8.367, 14.137], [10.174, 4.125, 11.973], [3.152, 1.26, 9.244], [1.007, 8.096, 14.699], [5.305, 6.587, 8.202], [0.667, 4.537, 15.8], [7.894, 6.068, 7.721], [5.971, 4.527, 12.221], [7.062, 10.428, 5.774], [8.901, 2.269, 10.558], [6.581, 5.103, 5.661], [7.075, 1.338, 7.971], [5.059, 8.904, 5.536], [7.426, 7.683, 5.701], [5.297, 8.269, 10.172], [3.627, 7.582, 11.964], [6.44, 0.595, 10.568], [8.84, 3.806, 11.102], [0.003, 4.905, 6.248], [1.467, 10.311, 6.998], [2.9, 5.617, 6.043], [6.392, 8.9, 7.841], [5.436, 4.038, 6.127], [4.936, 3.508, 11.444], [5.825, 6.077, 11.693], [0.579, 0.947, 10.64], [0.161, 3.307, 6.095], [8.515, 2.015, 5.922], [7.485, 4.038, 11.928], [0.952, 3.506, 17.048], [0.957, 8.846, 10.294], [2.888, 2.717, 9.867], [1.009, 4.662, 12.703], [6.077, 1.034, 9.173], [7.073, 1.446, 6.353], [10.377, 5.223, 7.847], [4.625, 1.343, 8.551], [3.629, 8.592, 6.207], [8.802, 4.912, 9.913], [6.535, 8.962, 6.202], [9.963, 1.967, 6.625], [4.356, 5.309, 8.466], [2.356, 4.113, 11.989], [9.2, 5.596, 5.527], [3.474, 3.853, 10.86], [3.016, 0.126, 10.399], [5.236, 7.595, 11.661], [9.413, 10.129, 9.25], [1.372, 5.433, 5.575], [4.016, 4.548, 5.456], [2.956, 5.472, 7.668], [5.168, 4.098, 7.742], [2.117, 0.875, 8.072], [0.938, 4.134, 14.238], [3.246, 7.139, 5.635], [9.157, 5.873, 8.7], [8.389, 7.998, 13.974], [4.225, 7.388, 24.469], [2.038, 5.575, 15.978], [0.727, 10.202, 24.424], [5.978, 10.42, 20.374], [4.298, 9.109, 20.813], [0.727, 3.582, 22.934], [4.227, 8.834, 22.947], [10.206, 5.982, 16.025], [5.979, 4.997, 22.452], [2.463, 5.274, 20.34], [2.428, 6.642, 18.792], [6.022, 8.523, 12.73], [4.226, 3.581, 22.936], [9.593, 0.564, 15.374], [9.384, 9.156, 18.819], [5.979, 10.247, 22.462], [0.726, 4.948, 24.409], [7.724, 10.201, 24.423], [7.729, 4.948, 24.409], [2.477, 4.996, 22.453], [7.338, 1.99, 16.94], [5.93, 1.222, 18.826], [2.496, 0.067, 20.362], [7.724, 2.144, 24.465], [0.598, 3.853, 20.513], [7.724, 7.388, 24.468], [4.597, 5.032, 16.185], [5.976, 6.244, 24.039], [7.717, 7.89, 19.103], [4.224, 2.142, 24.467], [0.727, 8.835, 22.949], [7.635, 2.475, 19.065], [5.626, 3.306, 15.363], [2.477, 2.467, 22.652], [9.477, 7.721, 22.657], [7.726, 8.835, 22.948], [9.475, 10.248, 22.467], [5.943, 5.189, 20.357], [5.976, 7.721, 22.656], [2.476, 10.248, 22.465], [9.476, 6.242, 24.039], [9.475, 1.0, 24.048], [2.476, 6.243, 24.039], [0.679, 9.142, 20.79], [9.443, 5.218, 20.34], [0.726, 2.144, 24.464], [9.536, 0.094, 20.304], [5.976, 0.996, 24.046], [7.744, 1.094, 20.55], [0.752, 7.892, 19.157], [4.521, 2.537, 17.218], [4.23, 1.18, 20.542], [0.783, 1.149, 20.493], [2.699, 3.851, 18.968], [7.78, 3.821, 20.793], [9.475, 2.469, 22.654], [4.23, 10.2, 24.421], [5.977, 9.065, 18.777], [4.227, 4.947, 24.409], [4.23, 6.382, 20.578], [0.675, 6.384, 20.606], [6.779, 9.562, 15.256], [4.153, 7.835, 19.152], [9.477, 4.996, 22.452], [5.974, 2.468, 22.653], [7.725, 3.583, 22.935], [2.477, 7.722, 22.657], [4.283, 3.854, 20.823], [0.935, 2.597, 18.841], [2.476, 0.998, 24.047], [7.688, 6.387, 20.459], [0.726, 7.388, 24.468], [9.537, 1.626, 18.767], [0.94, 8.228, 17.14], [5.687, 6.398, 16.542], [1.142, 6.296, 12.637], [2.54, 9.14, 18.977], [2.288, 7.372, 16.096], [9.436, 3.837, 15.841], [9.539, 6.571, 18.688], [2.112, 7.881, 13.055], [9.498, 8.809, 15.666], [4.113, 7.73, 16.98], [7.682, 9.083, 20.795], [3.342, 7.749, 14.503], [4.24, 2.596, 19.039], [7.806, 7.235, 17.021], [8.746, 5.47, 17.068], [5.863, 6.513, 18.612], [5.948, 3.763, 18.966], [7.412, 2.517, 14.348], [2.557, 1.38, 18.697], [4.94, 1.577, 14.927], [5.432, 0.297, 16.557], [8.635, 2.12, 15.581], [7.062, 4.864, 16.418], [5.552, 4.418, 13.756], [8.889, 4.198, 18.535]]}, "notes_on_the_results": {"known_limit": "Where our DFT code holds a lanthanide's 4f shell in the core, it uses pslibrary's PAW files with an added f projector. That projector was set by agreement with VASP, so a repeat in VASP isn't wholly independent. "}, "run_times": ["melt and quench of 2 cells with the learned potential PET-MAD, 64 runs (170 atoms): 2,063 to 6,745 s each on 4 vCPUs (AMD EPYC, Intel Xeon).", "r²SCAN relaxation in our DFT code, 128 runs (170 atoms): 132 to 729 s each on 16 vCPUs (AMD EPYC, Intel Xeon).", "HSE06 single point in our DFT code, 4 runs (170 atoms): 686 to 1,830 s each on 16 vCPUs (AMD EPYC, Intel Xeon)."]}